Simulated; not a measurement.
{"formula": "LaFe4Sb12", "space_group": "Im-3", "property": "sound speeds, the Debye temperature, and rough estimates of the thermal conductivity", "method": {"name": "Christoffel's equation for sound, starting from the crystal as relaxed in rVV10", "program": "VASP 6.6.1", "run_in": "rVV10", "by_quantity": ["Debye temperature, longitudinal speed of sound, transverse speed of sound: rVV10, from the elastic constants"], "in_general": "The elastic constants, from strained cells in the ground state's own method, give the speeds and the Debye temperature. Cahill's model gives the conductivity of a glass, and Slack's formula a rough one for the crystal, with no scattering calculated and the anharmonicity guessed from Poisson's ratio. In our test on 51 measured crystals, with r²SCAN's elastic constants, Slack's was typically off by a factor of 2.6, either way. The ground state's own program gives the stresses. Our own scripts fit the elastic constants to them, and apply the published formulas."}, "values": {"longitudinal_sound_speed_of_a_polycrystal_in_km/s": 4.49, "shear_sound_speed_of_a_polycrystal_in_km/s": 2.66, "Debye_mean_of_the_sound_speeds_in_km/s": 2.93, "highest_sound_speed_in_any_direction_in_km/s": 4.83, "lowest_sound_speed_in_any_direction_in_km/s": 2.41, "acoustic_impedance_of_a_polycrystal_in_MRayl": 33.8, "Debye_temperature_from_the_elastic_constants_in_K": 304, "least_lattice_thermal_conductivity_at_300_K_by_Cahill's_model_in_W/(m_K)": 0.62, "lattice_thermal_conductivity_at_300_K_by_Slack's_formula_in_W/(m_K)": null}, "structure": {"cell": {"a": 9.296}, "sites": [["La", "2a", 0, 0, 0], ["Fe", "8c", 0.25, 0.25, 0.25], ["Sb", "24g", 0, 0.162, 0.3349]], "relaxed_in": "rVV10", "starting_structure": "a calculated one from the Materials Project"}, "notes_on_the_results": {"notes": ["Sound, from the elastic constants by VASP's rVV10: in a polycrystal 4.49 km/s lengthwise and 2.66 in shear, from a bulk modulus of 80.5 GPa, a shear modulus of 53.4 GPa and a density of 7.54 g/cm³. Its acoustic impedance is 33.8 MRayl.", "The three waves' speeds in km/s are 4.83, 2.41 and 2.41 along a. Over all directions they range from 2.41 to 4.83.", "Debye temperature: 304 K, from a mean speed of 2.93 km/s, which is over the single crystal's directions and weights the slowest waves most.", "Cahill's model gives 0.62 W/(m K) at 300 K for the conductivity that its lattice would have as a glass, which is roughly the least that it could have.", "In rVV10 it is a metal, whose electrons carry and scatter heat, so Slack's estimate is left out."]}, "run_times": {"this_calculation": ["The learned potential PET-OMat, finite-difference Hessian to precondition DFT's relaxation, 3 runs (17 atoms): 11 to 14 s each on 4 vCPUs (AMD EPYC), summing to 38 s.", "VASP, rVV10 relaxation in a fixed cell for the elastic constants, 3 runs (17 atoms, 7×7×7 k-mesh, spin-polarised, 3 steps): 23 min to 2.3 h each on 32 vCPUs, summing to 4.2 h.", "Together these used 134 vCPU-hours."]}}